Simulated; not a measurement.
{"formula": "TiV2Se4", "space_group": "C2/m", "property": "electric field gradients and quadrupole couplings", "method": {"name": "r²SCAN", "program": "dft", "known_error": "In our tests on 74 crystals, none a known magnet or with a U, 83 quadrupole couplings lay typically 10% from the measured ones, but small ones can be far off, and in four salts with nearly degenerate d orbitals Fe's Mössbauer splittings were mostly 1.6 to 3 times too large."}, "notes": ["The gradients are for atoms at rest. Vzz is the tensor's principal value of largest size. A coupling is the size of eQVzz/h, for the isotope's tabulated quadrupole moment Q (Stone, IAEA, INDC(NDS)-0833, 2021). A site's number counts its element's sites in the structure's order.", "The gradients are those of the magnetic state, whose order, uneven filling of the orbitals or slight distortion can give a site a gradient or an asymmetry that the structure's symmetry forbids. Where it makes a site's atoms differ, the largest is given. An NQR line leaves out the hyperfine field of that order, which would split it.", "The remaining notes are on the crystal's structure and ground state.", "r²SCAN can choose the wrong magnetic order, or give one to a crystal that really has none."], "caution": "Some of these results are doubtful; see the notes after them.", "values": {"sites": {"Ti": {"Vzz_1e21_V_per_m2": -4.23, "asymmetry": 0.94, "isotope": "49Ti", "quadrupole_coupling_size_MHz": 25.3, "highest_NQR_line_MHz": 4.9}, "V": {"Vzz_1e21_V_per_m2": 1.23, "asymmetry": 0.47, "Vzz_axis": "towards a neighbouring Se", "isotope": "51V", "quadrupole_coupling_size_MHz": 1.55, "highest_NQR_line_MHz": 0.324}, "Se1": {"Vzz_1e21_V_per_m2": -4.6, "asymmetry": 0.35}, "Se2": {"Vzz_1e21_V_per_m2": -6.7, "asymmetry": 0.1}}}, "structure": {"cell": {"a": 13.368, "b": 3.697, "c": 6.417, "beta": 118.92}, "sites": [["Ti", "2a", 0, 0, 0], ["V", "4i", 0.2549, 0, 0.2817], ["Se", "4i", 0.117, 0, 0.4508], ["Se", "4i", 0.3694, 0, 0.0324]], "relaxed_in": "r²SCAN", "starting_structure": "a calculated one from the Alexandria database"}, "ground_state": {"method": "r²SCAN", "program": "dft", "energy_above_hull_meV_per_atom": 28, "magnetic_order": "antiferromagnetic"}, "notes_on_the_results": {"notes": ["By Löwdin's projections, V's d orbitals hold 3.79 electrons, and dxy + dx²−y² − (dxz + dyz)/2 − dz² is +0.07, with z along the axis of Vzz. These counts move charge from anions to cations, so they compare only between sites with like neighbours, and to about 0.03 electron. A positive imbalance makes Vzz more positive, but uneven p orbitals, which aren't counted, often outweigh it.", "Where the asymmetry is near 1, Vzz's sign and axis say little.", "The remaining notes are on the crystal's structure and ground state.", "Against the structure on which the magnetic orders were first compared, the lowest one's relaxation strains the crystal by up to 3.5% and shifts atoms by up to 0.12 Å.", "Calculated moments can open a gap as narrow as this crystal's in one that is really a metal, as r²SCAN's do in TaSe₂, though a real gap may also be wider."]}, "run_times": {"this_property": ["r²SCAN single point with electric field gradients, 2 runs (7 atoms, spin-polarised): 94 s (1,536 k-points) and 3.1 min (3,000 k-points) on 16 vCPUs (AMD EPYC).", "r²SCAN single point (7 atoms, 768 k-points, spin-polarised): 62 s on 16 vCPUs (AMD EPYC).", "Together these used 91 vCPU-minutes."]}}